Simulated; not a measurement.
{"formula": "CaHfO3", "space_group": "P4mm", "property": "dielectric response", "method": {"name": "r²SCAN perturbation theory, at 0 K", "program": "dft", "known_error": "In our tests against measurements, in r²SCAN, electronic permittivities under 5, in transition metals' compounds, were typically 10% off (4 crystals), and static ones over 40 were from 6 to 130% too high, the largest worst (8, mostly measured at room temperature)."}, "notes": ["The indices and the reflectance, at normal incidence, hold well below the gap and above the vibrations, and the polarisability is by Clausius and Mossotti's relation. A single permittivity is a mean over directions, and the single index and the reflectance follow from the mean electronic permittivity. The principal indices are listed lowest first, and the birefringence is their spread.", "Tensors have x along a and y in the plane of a and b, and a Born tensor is that of the atom at its site's listed position, with a row for each direction of the field. An element's sites are numbered in the structure's order.", "The listed frequencies are harmonic, at Γ and transverse, with each degenerate set given once. Stability away from Γ wasn't calculated.", "The static permittivity is for a cell that keeps its shape, so it leaves out any part from a piezoelectric strain.", "The values leave out spin–orbit coupling.", "The remaining notes are on the crystal's structure and ground state.", "The gap in r²SCAN is typically 20 to 30% too narrow, by our tests."], "caution": "The crystal's structure or ground state is in some doubt; see the notes after the results.", "values": {"static_permittivity": 41.0, "electronic_permittivity": 3.88, "ionic_permittivity": 37.1, "refractive_index": 1.97, "principal_refractive_indices": [1.946, 1.981, 1.981], "birefringence": 0.034, "reflectance_below_the_gap": 0.107, "electronic_polarisability_Å3_per_formula_unit": 8.08, "static_permittivity_tensor": [[54.4, 0, 0], [0, 54.4, 0], [0, 0, 14.1]], "electronic_permittivity_tensor": [[3.92, 0, 0], [0, 3.92, 0], [0, 0, 3.79]], "born_charges_e": [{"site": "Ca", "mean": 2.46, "tensor": [[2.58, 0, 0], [0, 2.58, 0], [0, 0, 2.22]]}, {"site": "Hf", "mean": 5.21, "tensor": [[5.25, 0, 0], [0, 5.25, 0], [0, 0, 5.13]]}, {"site": "O1", "mean": -2.46, "tensor": [[-1.63, 0, 0], [0, -1.63, 0], [0, 0, -4.14]]}, {"site": "O2", "mean": -2.6, "tensor": [[-1.91, 0, 0], [0, -4.29, 0], [0, 0, -1.61]]}], "infrared_active_frequencies_cm-1": [76, 196, 219, 242, 295, 603, 617], "permittivity_that_each_adds": [26.8, 0.58, 0.28, 5.53, 2.39, 0.45, 1.03], "other_optical_frequencies_cm-1": [256], "highest_polar_longitudinal_frequency_cm-1": 778}, "structure": {"cell": {"a": 4.041, "c": 4.233}, "sites": [["Ca", "1a", 0, 0, 0], ["Hf", "1b", 0.5, 0.5, 0.6009], ["O", "1b", 0.5, 0.5, 0.136], ["O", "2c", 0.5, 0, 0.6801]], "relaxed_in": "r²SCAN", "starting_structure": "a guess, made by putting other elements into a known structure and scaling its cell"}, "ground_state": {"method": "r²SCAN", "program": "dft", "energy_above_hull_meV_per_atom": 131, "magnetic_order": "none"}, "notes_on_the_results": {"notes": ["Of the 37.1 that the ions add to the mean permittivity, 26.8 comes from the vibration at 76 cm⁻¹ (kinetic energy 55% Ca and 43% O) and 5.53 from that at 242 cm⁻¹ (75% O and 22% Hf). The polar vibrations' mean frequency, weighted by what each adds and taken over inverse squares, is 88 cm⁻¹.", "The lowest optical vibration's kinetic energy is 55% Ca and 43% O, and the highest one's 98% O.", "The remaining notes are on the crystal's structure and ground state.", "The crystal's relaxation moved far from the starting structure.", "The crystal lies 131 meV per atom above another structure of this formula, one from the Materials Project in space group Pnma."]}, "run_times": {"this_property": ["r²SCAN DFPT Γ-point phonons, permittivity and Born charges with their ground state (5 atoms, 128 k-points, further k-points of its own for the field's response): 14 s on 4 vCPUs (AMD EPYC)."]}}